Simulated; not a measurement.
{"material": "amorphous Hf₀.₉Mg₀.₁O₁.₉ on Ge", "family": "amorphous insulators on silicon, germanium and other cubic channels", "design": {"channel": "Ge", "host": "Hf", "guest": "Mg", "share": 0.1, "nitrogen": 0}, "what": "one periodic stack of amorphous Hf₀.₉Mg₀.₁O₁.₉ and Ge(001), with two interfaces", "formula": "Hf38Mg4Ge88O96", "method": "A stack is periodic, with two abrupt interfaces on Ge(001), and has no native oxide, interlayer, hydrogen or fixed charge. The insulator has just enough extra anions to take the electrons of the faces' cut bonds. The insulator was melted and quenched between the faces by the learned potential PET-MAD, with every mass set to 25 u, under restraints that keep the channel whole, its back bonds free of anions, the anions apart and the film unpolarised. Then r²SCAN relaxed it for up to about eight steps at one k-point, with the channel's inner planes held, and lined up the two sides by the potentials at their atoms. The insulator's edges are medians over 6 cells of the glass alone, which PET-MAD quenched and r²SCAN relaxed. They are from PBE0 with 1/ε∞ of exact exchange, in one snapshot of PET-MAD's zero-point and 300 K vibrations. The channel's edges are HSE06's at r²SCAN's lattice, with the valence edge raised as spin–orbit coupling raises r²SCAN's. The code is our DFT code, but for the channel's lattice and spin–orbit shift and the glass's ε∞, which are VASP's.", "check_against_measurements": {"summary": "This method failed its check, against internal photoemission from one group on 12 channels and photoemission from seven groups on silicon. Between channels, a change in the insulator's conduction edge over the channel's valence edge was 0.68 eV off (root mean square), where 0.5 was allowed and predicting no change gives 0.70. A change of insulator was 0.69 eV off for electrons, against 0.64, and 0.87 for holes, against 0.92. Without silica, both were about twice as far off as predicting no change. Against internal photoemission, the conduction edges of insulators other than silica lay 0.5 eV too low on silicon, on average, and 0.5 eV too high on germanium. Barriers for holes were 0.7 eV too high on average, and Al₂O₃'s and HfO₂'s on silicon 0.9 to 2.3 eV too high. Nine of the alloy channels weren't compared, SiGe among them. The channel's gap, which the barrier for electrons subtracts, is unchecked, as are the density, the permittivity and the bonds.", "properties": {}}, "caveats": ["The potential feels no long-range field, and it sets where the ions near the interface end up, and so the interface's dipole. Melting eight pairs again in r²SCAN moved their mean barriers by up to 0.7 eV, and the standard errors leave that out.", "A stack has a gap if r²SCAN gives it over 0.3 eV at its one k-point. The others are averaged in, and the mean is unsound if they are the majority.", "By our own rule, a cell is partly crystallised if its cations' strongest Bragg peak is over half a perfect crystal's. Glassy ones have 0.15 to 0.4 of it, and some lie between.", "The hybrid's gaps of these glasses can miss those of real films by about 2 eV either way. Silica's is 9.9 eV against a measured 8.9 (Afanas'ev and Stesmans, 2000)."], "against_photoemission": "This very pair wasn't compared. In the check's HfO₂ on Ge, the insulator's conduction edge over the channel's valence edge is 0.52 eV above one group's measured value, and the barrier for holes is within 0.1 eV of what follows from that group's gap of the insulator. This design may miss by another amount.", "this_stack": {"electron_barrier_ev": 2.583, "hole_barrier_ev": 2.792, "r2scan_gap_at_one_k_point_ev": 0.312}, "mean_of_all_stacks": {"electron_barrier_ev": 2.635, "hole_barrier_ev": 2.74, "percent_with_a_gap": 90.0}, "partly_crystallised": false, "strongest_bragg_peak_of_the_cations": 0.268, "mean_atom_of_the_channel_faces": {"bonds_to_insulator_anions": 2.062, "bonds_to_insulator_cations": 0.0, "bonds_along_the_face": 0.0, "share_with_under_four_bonds": 0.062}, "largest_force_left_ev_angstrom": 0.67, "quench_ps": 13.8, "structure_from_learned_potential": {"lattice_angstrom": [[11.361, 0.0, 0.0], [0.0, 11.361, 0.0], [0.0, 0.0, 30.354]], "sites_fractional": [["Ge", 0.9815, 0.966, 0.4622], ["Ge", 0.2632, 0.2634, 0.4652], ["Ge", 0.0257, 0.5212, 0.4687], ["Ge", 0.247, 0.7401, 0.4813], ["Ge", 0.5385, 0.0274, 0.475], ["Ge", 0.7525, 0.2413, 0.4607], ["Ge", 0.4702, 0.4747, 0.4672], ["Ge", 0.7681, 0.7535, 0.4673], ["Ge", 0.1249, 0.3752, 0.4203], ["Ge", 0.3802, 0.1171, 0.4248], ["Ge", 0.1373, 0.8593, 0.422], ["Ge", 0.3695, 0.6299, 0.4237], ["Ge", 0.6262, 0.3805, 0.4212], ["Ge", 0.8784, 0.1162, 0.4174], ["Ge", 0.6256, 0.8742, 0.4245], ["Ge", 0.8823, 0.6223, 0.4199], ["Ge", 0.0013, 0.249, 0.3745], ["Ge", 0.2499, 0.9993, 0.3765], ["Ge", 0.0025, 0.7503, 0.3737], ["Ge", 0.2505, 0.5025, 0.3747], ["Ge", 0.501, 0.2485, 0.376], ["Ge", 0.7469, 0.9952, 0.3738], ["Ge", 0.5003, 0.7488, 0.3769], ["Ge", 0.7505, 0.5027, 0.3747], ["Ge", 0.125, 0.125, 0.3275], ["Ge", 0.375, 0.375, 0.3275], ["Ge", 0.125, 0.625, 0.3275], ["Ge", 0.375, 0.875, 0.3275], ["Ge", 0.625, 0.125, 0.3275], ["Ge", 0.875, 0.375, 0.3275], ["Ge", 0.625, 0.625, 0.3275], ["Ge", 0.875, 0.875, 0.3275], ["Ge", 0.0, 0.0, 0.2807], ["Ge", 0.25, 0.25, 0.2807], ["Ge", 0.0, 0.5, 0.2807], ["Ge", 0.25, 0.75, 0.2807], ["Ge", 0.5, 0.0, 0.2807], ["Ge", 0.75, 0.25, 0.2807], ["Ge", 0.5, 0.5, 0.2807], ["Ge", 0.75, 0.75, 0.2807], ["Ge", 0.125, 0.375, 0.2339], ["Ge", 0.375, 0.125, 0.2339], ["Ge", 0.125, 0.875, 0.2339], ["Ge", 0.375, 0.625, 0.2339], ["Ge", 0.625, 0.375, 0.2339], ["Ge", 0.875, 0.125, 0.2339], ["Ge", 0.625, 0.875, 0.2339], ["Ge", 0.875, 0.625, 0.2339], ["Ge", 0.0, 0.25, 0.1871], ["Ge", 0.25, 0.0, 0.1871], ["Ge", 0.0, 0.75, 0.1871], ["Ge", 0.25, 0.5, 0.1871], ["Ge", 0.5, 0.25, 0.1871], ["Ge", 0.75, 0.0, 0.1871], ["Ge", 0.5, 0.75, 0.1871], ["Ge", 0.75, 0.5, 0.1871], ["Ge", 0.125, 0.125, 0.1404], ["Ge", 0.375, 0.375, 0.1404], ["Ge", 0.125, 0.625, 0.1404], ["Ge", 0.375, 0.875, 0.1404], ["Ge", 0.625, 0.125, 0.1404], ["Ge", 0.875, 0.375, 0.1404], ["Ge", 0.625, 0.625, 0.1404], ["Ge", 0.875, 0.875, 0.1404], ["Ge", 0.9996, 0.9967, 0.09], ["Ge", 0.2507, 0.2501, 0.0919], ["Ge", 0.0099, 0.4958, 0.0955], ["Ge", 0.248, 0.7524, 0.0917], ["Ge", 0.4962, 0.0037, 0.0899], ["Ge", 0.75, 0.252, 0.0938], ["Ge", 0.5001, 0.5031, 0.0929], ["Ge", 0.7568, 0.7515, 0.0879], ["Ge", 0.1466, 0.3938, 0.0456], ["Ge", 0.361, 0.1238, 0.0402], ["Ge", 0.1416, 0.888, 0.0399], ["Ge", 0.3638, 0.6144, 0.0452], ["Ge", 0.6416, 0.3915, 0.0476], ["Ge", 0.8721, 0.1302, 0.0449], ["Ge", 0.6261, 0.8873, 0.0401], ["Ge", 0.9156, 0.6321, 0.0465], ["Ge", 0.0018, 0.273, 0.0072], ["Ge", 0.1908, 0.0543, 0.9764], ["Ge", 0.0548, 0.7372, 0.9881], ["Ge", 0.3064, 0.4686, 0.9713], ["Ge", 0.5, 0.2688, 0.0073], ["Ge", 0.7185, 0.0538, 0.9904], ["Ge", 0.4905, 0.7481, 0.0025], ["Ge", 0.8112, 0.4841, 0.0027], ["O", 0.1059, 0.1987, 0.971], ["O", 0.0878, 0.9563, 0.7119], ["O", 0.2418, 0.6578, 0.8614], ["O", 0.6619, 0.9994, 0.6629], ["Mg", 0.1635, 0.3367, 0.7853], ["O", 0.8037, 0.0653, 0.562], ["Hf", 0.8346, 0.265, 0.5733], ["Hf", 0.3497, 0.7295, 0.9076], ["O", 0.1286, 0.2292, 0.8336], ["Hf", 0.0737, 0.2982, 0.6385], ["Hf", 0.5707, 0.5425, 0.9229], ["O", 0.0578, 0.5932, 0.6263], ["Hf", 0.7196, 0.7565, 0.6367], ["O", 0.3677, 0.3664, 0.4851], ["O", 0.4313, 0.3648, 0.9663], ["O", 0.184, 0.2112, 0.5102], ["O", 0.7548, 0.4336, 0.5619], ["O", 0.5246, 0.493, 0.8548], ["O", 0.2574, 0.1078, 0.9246], ["O", 0.1412, 0.6236, 0.4712], ["O", 0.5178, 0.052, 0.9011], ["O", 0.6068, 0.1791, 0.9765], ["O", 0.7876, 0.2381, 0.788], ["O", 0.7007, 0.9927, 0.8361], ["Hf", 0.6175, 0.6396, 0.8256], ["O", 0.8315, 0.4586, 0.74], ["O", 0.0327, 0.944, 0.603], ["Hf", 0.3621, 0.0707, 0.8714], ["O", 0.5564, 0.6668, 0.6037], ["O", 0.9835, 0.5029, 0.5228], ["Hf", 0.8306, 0.7254, 0.9149], ["Hf", 0.6506, 0.5697, 0.5571], ["O", 0.9356, 0.5955, 0.8864], ["Hf", 0.3512, 0.0405, 0.619], ["O", 0.26, 0.707, 0.5842], ["O", 0.1353, 0.6672, 0.9426], ["O", 0.9013, 0.3673, 0.9755], ["O", 0.5832, 0.0879, 0.7381], ["O", 0.1173, 0.7514, 0.6826], ["O", 0.7619, 0.0663, 0.9353], ["O", 0.0247, 0.9986, 0.5176], ["O", 0.7902, 0.5539, 0.9511], ["Hf", 0.9698, 0.8076, 0.7184], ["Hf", 0.8247, 0.4414, 0.893], ["O", 0.0301, 0.3931, 0.6944], ["O", 0.9421, 0.0415, 0.8268], ["Hf", 0.899, 0.9116, 0.5604], ["O", 0.834, 0.2652, 0.5076], ["O", 0.5026, 0.1313, 0.6165], ["O", 0.9196, 0.8452, 0.8745], ["O", 0.2689, 0.991, 0.7629], ["Hf", 0.092, 0.0175, 0.7818], ["O", 0.5237, 0.3081, 0.7764], ["Hf", 0.3955, 0.1236, 0.7428], ["O", 0.481, 0.9053, 0.6096], ["O", 0.9755, 0.6413, 0.7373], ["O", 0.7961, 0.7034, 0.8106], ["O", 0.9386, 0.3907, 0.6095], ["Hf", 0.4443, 0.3522, 0.833], ["Hf", 0.1132, 0.7628, 0.6128], ["O", 0.9734, 0.7423, 0.5686], ["O", 0.423, 0.6642, 0.7888], ["O", 0.3853, 0.5657, 0.9322], ["O", 0.7267, 0.6785, 0.5151], ["Mg", 0.0601, 0.0433, 0.6562], ["Hf", 0.1348, 0.1005, 0.5562], ["Hf", 0.6628, 0.2034, 0.9085], ["Hf", 0.4021, 0.7529, 0.6173], ["Hf", 0.0367, 0.9803, 0.8865], ["O", 0.4645, 0.8666, 0.7383], ["O", 0.3514, 0.0292, 0.6888], ["O", 0.2349, 0.3739, 0.6497], ["Hf", 0.2608, 0.8696, 0.7052], ["O", 0.2866, 0.0194, 0.5592], ["O", 0.175, 0.9879, 0.8453], ["O", 0.7079, 0.2046, 0.6152], ["O", 0.9886, 0.3721, 0.7871], ["O", 0.5122, 0.7044, 0.8854], ["Hf", 0.2437, 0.6001, 0.7924], ["O", 0.5749, 0.2329, 0.8535], ["O", 0.7787, 0.4601, 0.8253], ["O", 0.5573, 0.0019, 0.5308], ["O", 0.7341, 0.8666, 0.5867], ["O", 0.2781, 0.2557, 0.7463], ["O", 0.014, 0.1644, 0.7617], ["Hf", 0.5832, 0.9004, 0.8748], ["Hf", 0.6141, 0.1828, 0.6729], ["Hf", 0.6903, 0.3836, 0.7672], ["O", 0.7907, 0.8989, 0.748], ["O", 0.4386, 0.0512, 0.8084], ["O", 0.2949, 0.4375, 0.8129], ["Hf", 0.1549, 0.2575, 0.8989], ["O", 0.6957, 0.833, 0.9141], ["O", 0.3943, 0.8157, 0.9626], ["Mg", 0.0871, 0.5603, 0.6921], ["O", 0.3708, 0.7259, 0.6815], ["O", 0.6238, 0.1566, 0.4701], ["O", 0.5827, 0.6427, 0.9761], ["O", 0.0113, 0.1494, 0.8955], ["Hf", 0.9135, 0.548, 0.7899], ["O", 0.7071, 0.6015, 0.8837], ["O", 0.9738, 0.1846, 0.6735], ["O", 0.5223, 0.5207, 0.5184], ["O", 0.4561, 0.2463, 0.6924], ["O", 0.8679, 0.8679, 0.4893], ["O", 0.6609, 0.3829, 0.9222], ["O", 0.2258, 0.5135, 0.7336], ["Mg", 0.6348, 0.1354, 0.8032], ["O", 0.3849, 0.8809, 0.8663], ["Hf", 0.9326, 0.5521, 0.5824], ["O", 0.2029, 0.4238, 0.9254], ["Hf", 0.9431, 0.2281, 0.8316], ["O", 0.8661, 0.8073, 0.6657], ["Hf", 0.8352, 0.8838, 0.8142], ["O", 0.1862, 0.139, 0.624], ["O", 0.6236, 0.7493, 0.694], ["O", 0.9193, 0.7826, 0.9654], ["Hf", 0.9174, 0.2895, 0.7268], ["O", 0.3336, 0.2465, 0.8684], ["O", 0.2526, 0.8847, 0.6369], ["O", 0.4622, 0.5028, 0.6966], ["O", 0.0107, 0.3859, 0.8817], ["O", 0.079, 0.5688, 0.8179], ["Hf", 0.6373, 0.0282, 0.5886], ["Hf", 0.4951, 0.6498, 0.7252], ["O", 0.8119, 0.2632, 0.8786], ["Hf", 0.3336, 0.3835, 0.7009], ["O", 0.7259, 0.2848, 0.7073], ["Hf", 0.105, 0.5528, 0.8877], ["O", 0.7821, 0.6184, 0.6083], ["O", 0.1086, 0.9455, 0.9449], ["O", 0.9977, 0.8647, 0.7824], ["O", 0.0041, 0.2037, 0.5813], ["Hf", 0.6346, 0.9211, 0.7209], ["O", 0.5733, 0.8147, 0.8139], ["Hf", 0.3858, 0.8578, 0.7967], ["O", 0.2438, 0.7731, 0.7662], ["O", 0.617, 0.5582, 0.7659]]}, "structure_after_r2scan": {"lattice_angstrom": [[11.361, 0.0, 0.0], [0.0, 11.361, 0.0], [0.0, 0.0, 30.354]], "sites_fractional": [["Ge", 0.9739, 0.963, 0.4653], ["Ge", 0.2559, 0.2652, 0.4672], ["Ge", 0.0236, 0.527, 0.4733], ["Ge", 0.2466, 0.7386, 0.487], ["Ge", 0.5299, 0.0246, 0.4771], ["Ge", 0.7427, 0.2362, 0.4634], ["Ge", 0.4605, 0.4776, 0.467], ["Ge", 0.7606, 0.7497, 0.4691], ["Ge", 0.1189, 0.3793, 0.4225], ["Ge", 0.3738, 0.1175, 0.4263], ["Ge", 0.1358, 0.8568, 0.4241], ["Ge", 0.3592, 0.6329, 0.4224], ["Ge", 0.6222, 0.3802, 0.422], ["Ge", 0.875, 0.1166, 0.4187], ["Ge", 0.6196, 0.872, 0.4258], ["Ge", 0.8812, 0.6228, 0.4218], ["Ge", 0.0002, 0.2492, 0.3753], ["Ge", 0.2469, 0.9974, 0.3771], ["Ge", 0.0013, 0.7508, 0.3751], ["Ge", 0.2471, 0.5003, 0.3752], ["Ge", 0.4979, 0.247, 0.3773], ["Ge", 0.7448, 0.9932, 0.3753], ["Ge", 0.4967, 0.7464, 0.3766], ["Ge", 0.7498, 0.5014, 0.3755], ["Ge", 0.125, 0.125, 0.3275], ["Ge", 0.375, 0.375, 0.3275], ["Ge", 0.125, 0.625, 0.3275], ["Ge", 0.375, 0.875, 0.3275], ["Ge", 0.625, 0.125, 0.3275], ["Ge", 0.875, 0.375, 0.3275], ["Ge", 0.625, 0.625, 0.3275], ["Ge", 0.875, 0.875, 0.3275], ["Ge", 0.0, 0.0, 0.2807], ["Ge", 0.25, 0.25, 0.2807], ["Ge", 0.0, 0.5, 0.2807], ["Ge", 0.25, 0.75, 0.2807], ["Ge", 0.5, 0.0, 0.2807], ["Ge", 0.75, 0.25, 0.2807], ["Ge", 0.5, 0.5, 0.2807], ["Ge", 0.75, 0.75, 0.2807], ["Ge", 0.125, 0.375, 0.2339], ["Ge", 0.375, 0.125, 0.2339], ["Ge", 0.125, 0.875, 0.2339], ["Ge", 0.375, 0.625, 0.2339], ["Ge", 0.625, 0.375, 0.2339], ["Ge", 0.875, 0.125, 0.2339], ["Ge", 0.625, 0.875, 0.2339], ["Ge", 0.875, 0.625, 0.2339], ["Ge", 0.0, 0.25, 0.1871], ["Ge", 0.25, 0.0, 0.1871], ["Ge", 0.0, 0.75, 0.1871], ["Ge", 0.25, 0.5, 0.1871], ["Ge", 0.5, 0.25, 0.1871], ["Ge", 0.75, 0.0, 0.1871], ["Ge", 0.5, 0.75, 0.1871], ["Ge", 0.75, 0.5, 0.1871], ["Ge", 0.125, 0.125, 0.1404], ["Ge", 0.375, 0.375, 0.1404], ["Ge", 0.125, 0.625, 0.1404], ["Ge", 0.375, 0.875, 0.1404], ["Ge", 0.625, 0.125, 0.1404], ["Ge", 0.875, 0.375, 0.1404], ["Ge", 0.625, 0.625, 0.1404], ["Ge", 0.875, 0.875, 0.1404], ["Ge", 0.0002, 0.9925, 0.0918], ["Ge", 0.2541, 0.2465, 0.0923], ["Ge", 0.0129, 0.4943, 0.0954], ["Ge", 0.2473, 0.7518, 0.0908], ["Ge", 0.4946, 0.0029, 0.0896], ["Ge", 0.7481, 0.252, 0.0947], ["Ge", 0.4982, 0.505, 0.0935], ["Ge", 0.7522, 0.7524, 0.0899], ["Ge", 0.1426, 0.3805, 0.0448], ["Ge", 0.3572, 0.1194, 0.0383], ["Ge", 0.1289, 0.8801, 0.0383], ["Ge", 0.3619, 0.6133, 0.0445], ["Ge", 0.6365, 0.3905, 0.0482], ["Ge", 0.8663, 0.1191, 0.0491], ["Ge", 0.6206, 0.8801, 0.0398], ["Ge", 0.8989, 0.624, 0.0502], ["Ge", 0.9958, 0.2541, 0.0127], ["Ge", 0.176, 0.0378, 0.9739], ["Ge", 0.0159, 0.7325, 0.9936], ["Ge", 0.285, 0.4629, 0.9762], ["Ge", 0.4965, 0.2684, 0.0099], ["Ge", 0.715, 0.0483, 0.9951], ["Ge", 0.4903, 0.7386, 0.002], ["Ge", 0.8087, 0.4717, 0.0054], ["O", 0.0897, 0.1803, 0.9724], ["O", 0.0599, 0.9483, 0.7126], ["O", 0.2097, 0.6597, 0.8672], ["O", 0.6357, 0.004, 0.6649], ["Mg", 0.1366, 0.3504, 0.7898], ["O", 0.7819, 0.0628, 0.5637], ["Hf", 0.8115, 0.2647, 0.5757], ["Hf", 0.3358, 0.7281, 0.9077], ["O", 0.1041, 0.2344, 0.8362], ["Hf", 0.047, 0.2982, 0.6417], ["Hf", 0.5377, 0.5167, 0.9275], ["O", 0.0348, 0.5899, 0.6278], ["Hf", 0.6909, 0.7499, 0.64], ["O", 0.3638, 0.3661, 0.4858], ["O", 0.4257, 0.3728, 0.9695], ["O", 0.1746, 0.2204, 0.5132], ["O", 0.7247, 0.4283, 0.5634], ["O", 0.5035, 0.4805, 0.8605], ["O", 0.2491, 0.0997, 0.9253], ["O", 0.1337, 0.6282, 0.4877], ["O", 0.5162, 0.0388, 0.914], ["O", 0.6059, 0.1751, 0.981], ["O", 0.7575, 0.2367, 0.7902], ["O", 0.6712, 0.0031, 0.8456], ["Hf", 0.6102, 0.6271, 0.8319], ["O", 0.8058, 0.4582, 0.7438], ["O", 0.0047, 0.9369, 0.6075], ["Hf", 0.3803, 0.093, 0.8783], ["O", 0.5347, 0.6646, 0.6064], ["O", 0.9598, 0.4977, 0.524], ["Hf", 0.8116, 0.7127, 0.9187], ["Hf", 0.6313, 0.5705, 0.5586], ["O", 0.9073, 0.5885, 0.8797], ["Hf", 0.3277, 0.0387, 0.6211], ["O", 0.241, 0.7015, 0.588], ["O", 0.0805, 0.6492, 0.949], ["O", 0.8876, 0.3438, 0.9851], ["O", 0.5505, 0.0914, 0.7397], ["O", 0.0982, 0.7437, 0.6833], ["O", 0.7603, 0.0589, 0.9404], ["O", 0.0098, 0.0003, 0.5211], ["O", 0.8151, 0.5386, 0.9533], ["Hf", 0.9532, 0.7907, 0.7195], ["Hf", 0.8026, 0.4326, 0.8944], ["O", 0.0035, 0.3879, 0.6982], ["O", 0.9098, 0.0286, 0.8282], ["Hf", 0.8781, 0.9099, 0.5628], ["O", 0.8228, 0.2645, 0.5101], ["O", 0.4779, 0.1309, 0.618], ["O", 0.8859, 0.8344, 0.8759], ["O", 0.2374, 0.9989, 0.7631], ["Hf", 0.0547, 0.0001, 0.781], ["O", 0.5036, 0.295, 0.783], ["Hf", 0.3671, 0.1299, 0.7452], ["O", 0.4585, 0.9033, 0.6133], ["O", 0.9652, 0.6286, 0.742], ["O", 0.7795, 0.6879, 0.8111], ["O", 0.9131, 0.3908, 0.6115], ["Hf", 0.4134, 0.3534, 0.8352], ["Hf", 0.0925, 0.7594, 0.6142], ["O", 0.9524, 0.739, 0.5702], ["O", 0.3864, 0.6817, 0.7947], ["O", 0.3571, 0.5655, 0.9372], ["O", 0.7194, 0.6778, 0.5179], ["Mg", 0.0321, 0.0418, 0.6579], ["Hf", 0.117, 0.1089, 0.5575], ["Hf", 0.6519, 0.184, 0.9121], ["Hf", 0.381, 0.7505, 0.6212], ["Hf", 0.0097, 0.963, 0.8852], ["O", 0.4361, 0.8697, 0.7477], ["O", 0.3319, 0.0284, 0.6909], ["O", 0.2054, 0.3804, 0.6536], ["Hf", 0.2372, 0.8712, 0.7069], ["O", 0.2632, 0.0193, 0.5614], ["O", 0.1362, 0.9518, 0.8402], ["O", 0.6841, 0.2022, 0.617], ["O", 0.9575, 0.3626, 0.7908], ["O", 0.4919, 0.6948, 0.8857], ["Hf", 0.2142, 0.608, 0.7954], ["O", 0.5253, 0.2122, 0.8639], ["O", 0.7424, 0.4601, 0.8278], ["O", 0.5371, 0.9946, 0.5332], ["O", 0.7167, 0.8665, 0.5926], ["O", 0.2548, 0.2659, 0.751], ["O", 0.9803, 0.1537, 0.7649], ["Hf", 0.5652, 0.8872, 0.8812], ["Hf", 0.586, 0.1838, 0.6742], ["Hf", 0.6641, 0.3831, 0.7686], ["O", 0.7439, 0.9138, 0.7538], ["O", 0.4052, 0.0565, 0.8117], ["O", 0.2781, 0.4473, 0.8147], ["Hf", 0.1311, 0.251, 0.9015], ["O", 0.6747, 0.8172, 0.9204], ["O", 0.3937, 0.8065, 0.9625], ["Mg", 0.0666, 0.5513, 0.6937], ["O", 0.3487, 0.732, 0.6861], ["O", 0.6168, 0.1526, 0.4759], ["O", 0.5761, 0.6243, 0.9767], ["O", 0.9946, 0.1345, 0.895], ["Hf", 0.8926, 0.543, 0.7947], ["O", 0.6836, 0.5863, 0.8932], ["O", 0.9471, 0.1819, 0.676], ["O", 0.5036, 0.5349, 0.5176], ["O", 0.4291, 0.2524, 0.695], ["O", 0.8577, 0.8672, 0.4908], ["O", 0.6472, 0.3695, 0.9271], ["O", 0.1992, 0.5148, 0.7378], ["Mg", 0.6067, 0.1373, 0.8057], ["O", 0.3717, 0.8883, 0.8701], ["Hf", 0.9112, 0.5532, 0.5837], ["O", 0.1814, 0.4172, 0.9317], ["Hf", 0.9207, 0.2125, 0.8323], ["O", 0.8331, 0.7911, 0.6734], ["Hf", 0.7893, 0.8758, 0.8163], ["O", 0.1633, 0.1386, 0.6268], ["O", 0.5921, 0.7511, 0.6975], ["O", 0.8857, 0.7889, 0.9702], ["Hf", 0.8886, 0.284, 0.7298], ["O", 0.3061, 0.2571, 0.8739], ["O", 0.229, 0.8837, 0.6388], ["O", 0.433, 0.5116, 0.7028], ["O", 0.9876, 0.3807, 0.8903], ["O", 0.0623, 0.5467, 0.8215], ["Hf", 0.617, 0.0277, 0.5913], ["Hf", 0.4675, 0.6576, 0.733], ["O", 0.7887, 0.2533, 0.8783], ["Hf", 0.3077, 0.3895, 0.7041], ["O", 0.6995, 0.2838, 0.7089], ["Hf", 0.0768, 0.5469, 0.893], ["O", 0.7597, 0.616, 0.61], ["O", 0.096, 0.9317, 0.9416], ["O", 0.9512, 0.8543, 0.7814], ["O", 0.9818, 0.2028, 0.5842], ["Hf", 0.5988, 0.925, 0.7222], ["O", 0.5904, 0.8061, 0.8208], ["Hf", 0.3363, 0.8752, 0.802], ["O", 0.202, 0.7818, 0.7683], ["O", 0.5809, 0.5539, 0.7716]]}, "definitions": "The barrier for holes is the channel's valence edge less the insulator's, and that for electrons is the insulator's conduction edge less the channel's. By our own rule, the glass's valence edge passes over one filled level for every 20 anions, which in oxides usually puts it 0.2 to 0.7 eV under the highest, and with nitrogen can put it further. Its conduction edge passes over up to as many empty levels that are spread over fewer than ten atoms.", "run_times": ["r²SCAN and HSE06 on the channel's crystal in our DFT code (8 atoms): 44 s on 16 vCPUs (Intel Xeon).", "melt, quench and vibrations of the glass with PET-MAD, 6 runs (104 atoms): 1,799 to 2,653 s each on 4 vCPUs (AMD EPYC).", "r²SCAN relaxation of the glass in our DFT code, 6 runs (104 atoms): 200 to 712 s each on 16 vCPUs (AMD EPYC).", "levels of the glass in our DFT code, once with HSE06 and twice with dielectric-dependent PBE0, 6 runs (104 atoms): 451 to 629 s each on 16 vCPUs (AMD EPYC).", "melt and quench of the insulator on the channel with PET-MAD, 10 runs (226 atoms): 525 to 1,452 s each on 16 vCPUs (AMD EPYC, Intel Xeon).", "r²SCAN relaxation of the stack in our DFT code, 10 runs (226 atoms): 323 to 952 s each on 16 vCPUs (Intel Xeon)."]}